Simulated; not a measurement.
{"formula": "ScMg4Cu5", "space_group": "P4/mmm", "property": "orbital make-up of the electronic states", "method": {"name": "r²SCAN, with Löwdin's projections of the states", "program": "our DFT code", "known_error": "In our tests on 61 crystals, our DFT code and VASP agreed within 0.05 eV on a centre and 1 point on a share nine times in ten, but another choice of orbitals often changes a share by 10 to 60% of itself, and typically moves a centre by 0.1 eV, or by 0.3 for an early metal's d and 0.7 for a metal's p."}, "notes": ["Our DFT code projects the states on free atoms' orbitals, made orthogonal by Löwdin's method, and our own script averages over energy, so counts and shares are approximate.", "A shell's centre is the mean energy of the middle 80% of its filled states, over all its element's atoms, and its marks are the means around their 10% and 90% points. Its count includes its share of the bonds, so a formally empty shell has one too.", "Energies are from the Fermi level, and states are counted down to −12 eV, or −17 for Sc 3d. A shell may have gaps between its marks, so its centre is a mean and needn't be a level. Weight in a distant band can pull a mark far out, and the centre too.", "Densities of states are of both spins, and are converged to about 5%, except beside narrow peaks and in dips. Those at the Fermi level are averaged over about 0.1 eV, so beside a steep edge they take in its tail.", "The d shell of Sc is wide enough to take in part of the neighbours' states, so its weight in the filled states and at the Fermi level can be too high."], "caution": "Some of these results are doubtful; see the notes after them.", "structure": {"cell": {"a": 3.143, "c": 15.789}, "sites": [["Sc", "1a", 0, 0, 0], ["Mg", "2g", 0, 0, 0.2051], ["Mg", "2g", 0, 0, 0.4024], ["Cu", "1d", 0.5, 0.5, 0.5], ["Cu", "2h", 0.5, 0.5, 0.1049], ["Cu", "2h", 0.5, 0.5, 0.306]], "relaxed_in": "r²SCAN", "starting_structure": "a calculated one from the Alexandria database"}, "values": {"filled_shells": {"Sc 3d": {"electrons_per_atom": 2.0, "centre_eV": -1.92, "lower_mark_eV": -4.1, "upper_mark_eV": -0.2}, "Cu 3d": {"electrons_per_atom": 9.8, "centre_eV": -3.19, "lower_mark_eV": -3.8, "upper_mark_eV": -2.6}}, "states_at_the_fermi_level_per_eV_per_atom": 0.37, "mean_states_per_eV_per_atom_in_ranges_from_the_fermi_level": {"−1.5 to 0 eV": 0.38, "−0.3 to 0 eV": 0.39, "0 to 0.3 eV": 0.36, "0 to 1.5 eV": 0.38}, "shares_at_the_fermi_level_percent": {"Sc 3d": 24, "Cu 3d": 9, "the rest": 67}, "states_at_the_fermi_level_per_eV_per_atom_of_its_element": {"Sc 3d": 0.89, "Cu 3d": 0.068}}, "ground_state": {"method": "r²SCAN", "program": "our DFT code", "energy_above_hull_meV_per_atom": 65, "magnetic_order": "none"}, "notes_on_the_results": {"notes": ["Within 1.5 eV of the Fermi level the density of states, per eV and atom and averaged over about 0.1 eV, is highest (0.46) at +1.00 eV. Within 1.5 eV of the Fermi level it is lowest (0.31) at +1.45 eV.", "The rest of the states lies in shells that aren't named, such as most elements' outer s, or in no orbital, as between the atoms. At the Fermi level it is so large that the named shells are a poor description. Most metals' empty p shells aren't projected on, so their neighbours' counts and shares take in part of that weight."]}, "run_times": {"this_property": ["Our DFT code, r²SCAN single point with density of states (10 atoms, 363 k-points, 2,205-point k-mesh for the density of states): 17 s on 16 vCPUs (AMD EPYC)."]}}